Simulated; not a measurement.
{"formula": "C12H18Mn3N4O18", "space_group": "P-1", "property": "dielectric response", "method": {"name": "r²SCAN+U+rVV10 (U = 1.7 eV on Mn) finite displacements for the vibrations and the Born charges, by forces and Berry phases, and HSE06 perturbation theory for the electronic permittivity, at 0 K, in its magnetic order", "program": "dft", "known_error": "In our tests of this method on magnetic insulators in which HSE06 gave a value, most of them with a U, the electronic permittivity was typically 5% from the measured one (12 crystals, whose mean errors reached 10%), and the static one typically 7% (15, many measured at room temperature, whose mean errors reached 21%), but no tested crystal was molecular or hydrogen-bonded or was made of layers or chains."}, "notes": ["Perturbation theory here doesn't take r²SCAN with spin, so the electronic permittivity is HSE06's, on the same structure.", "Harmonic stretches of bonds to H lie several per cent above the real ones.", "Any group that turns in the real crystal, and would add to the static permittivity, is held here in one orientation.", "The indices and the reflectance, at normal incidence, hold well below the gap and above the vibrations, and the polarisability is by Clausius and Mossotti's relation. A single permittivity is a mean over directions, and the single index and the reflectance follow from the mean electronic permittivity. The principal indices are listed lowest first, and the birefringence is their spread.", "Tensors have x along a and y in the plane of a and b, and a Born tensor is that of the atom at its site's listed position, with a row for each direction of the field. An element's sites are numbered in the structure's order.", "The listed frequencies are harmonic, at Γ and transverse, with each degenerate set given once. Stability away from Γ wasn't calculated.", "The remaining notes are on the crystal's structure and ground state.", "In our tests on oxides of divalent Mn or Ni, the gap in r²SCAN with a U was mostly too narrow, by up to 1.8 eV.", "r²SCAN+U+rVV10 can choose the wrong magnetic order, or give one to a crystal that really has none."], "caution": "Some of these results are doubtful; see the notes after them.", "values": {"static_permittivity": 5.45, "electronic_permittivity": 2.76, "ionic_permittivity": 2.68, "refractive_index": 1.66, "principal_refractive_indices": [1.481, 1.727, 1.764], "birefringence": 0.284, "reflectance_below_the_gap": 0.062, "electronic_polarisability_Å3_per_formula_unit": 44.4, "static_permittivity_tensor": [[5.01, 0.77, -0.04], [0.77, 5.59, 0.04], [-0.04, 0.04, 5.74]], "electronic_permittivity_tensor": [[2.37, 0.26, -0.2], [0.26, 2.97, 0.15], [-0.2, 0.15, 2.96]], "born_charges_e": [{"site": "N1", "mean": -0.98, "tensor": [[-0.54, -0.07, 0.37], [-0.69, -1.46, 0.37], [-0.16, -0.82, -0.94]]}, {"site": "N2", "mean": -1.01, "tensor": [[-0.5, -0.5, -0.13], [-0.12, -1.51, -0.85], [0.27, 0.35, -1.02]]}, {"site": "H1", "mean": 0.67, "tensor": [[0.51, -0.2, -0.18], [-0.36, 1.08, 0.33], [-0.21, 0.25, 0.41]]}, {"site": "H2", "mean": 0.69, "tensor": [[0.32, 0.08, 0.03], [0.06, 0.37, 0.17], [-0.08, 0.16, 1.37]]}, {"site": "H3", "mean": 0.7, "tensor": [[0.48, -0.22, -0.27], [-0.26, 0.79, 0.53], [-0.26, 0.47, 0.84]]}, {"site": "H4", "mean": 0.16, "tensor": [[0.22, -0.05, 0.02], [-0.02, 0.08, -0.02], [-0.02, -0.01, 0.17]]}, {"site": "H5", "mean": 0.6, "tensor": [[1.08, 0, 0], [0.28, 0.36, 0.01], [0.06, 0.02, 0.36]]}, {"site": "H6", "mean": 0.63, "tensor": [[0.4, 0.02, 0.23], [0.06, 0.47, -0.06], [0.17, -0.1, 1.01]]}, {"site": "H7", "mean": 0.56, "tensor": [[0.39, -0.12, 0.12], [-0.01, 0.38, -0.03], [0.08, -0.22, 0.91]]}, {"site": "H8", "mean": 0.63, "tensor": [[0.71, 0.43, 0.04], [0.41, 0.79, 0.07], [0.02, 0.03, 0.39]]}, {"site": "H9", "mean": 0.64, "tensor": [[0.59, 0.39, -0.16], [0.34, 0.88, -0.2], [-0.06, -0.19, 0.47]]}, {"site": "Mn1", "mean": 2.38, "tensor": [[2.29, -0.1, -0.25], [-0.14, 2.31, 0.52], [-0.02, 0.81, 2.53]]}, {"site": "Mn2", "mean": 2.53, "tensor": [[2.11, 0.31, -0.01], [-0.1, 2.9, -0.05], [0.03, -0.42, 2.57]]}, {"site": "C1", "mean": 1.55, "tensor": [[0.67, 0.88, 0.24], [1.05, 3.21, 0.82], [0.23, 0.8, 0.75]]}, {"site": "C2", "mean": 0.52, "tensor": [[0.16, -0.25, -0.18], [0.06, 0.65, 0.19], [0.11, 0.89, 0.73]]}, {"site": "C3", "mean": 0.57, "tensor": [[0.44, 0.45, 0.02], [0.19, 0.91, 0.02], [-0.23, -0.76, 0.36]]}, {"site": "C4", "mean": 1.87, "tensor": [[0.88, 0.76, -0.26], [0.83, 2.12, 0.56], [-0.13, 0.61, 2.62]]}, {"site": "C5", "mean": -0.68, "tensor": [[-0.39, -0.09, 0.42], [-0.08, -0.42, 0.12], [0.53, 0.1, -1.22]]}, {"site": "C6", "mean": 1.62, "tensor": [[0.99, 0.67, -0.56], [0.82, 2.1, -0.03], [-0.45, 0.46, 1.78]]}, {"site": "O1", "mean": -1.71, "tensor": [[-1.07, -0.61, -0.18], [-0.56, -3.18, -0.74], [-0.14, -0.72, -0.87]]}, {"site": "O2", "mean": -1.58, "tensor": [[-0.69, -0.29, 0.24], [-0.25, -1.45, -0.54], [0.19, -0.3, -2.61]]}, {"site": "O3", "mean": -1.35, "tensor": [[-1.04, -0.42, 0.41], [-0.42, -1.73, 0.48], [0.25, 0.2, -1.28]]}, {"site": "O4", "mean": -1.32, "tensor": [[-1.33, -0.18, -0.03], [-0.02, -1.31, -0.29], [0.06, -0.21, -1.33]]}, {"site": "O5", "mean": -1.23, "tensor": [[-1.24, 0.12, 0.02], [0.17, -1.02, -0.31], [-0.01, -0.34, -1.44]]}, {"site": "O6", "mean": -1.42, "tensor": [[-0.88, -0.18, -0.03], [-0.19, -1.86, -0.65], [0.06, -0.54, -1.5]]}, {"site": "O7", "mean": -1.51, "tensor": [[-1.07, -0.58, 0.16], [-0.59, -2.31, -0.15], [-0.08, -0.42, -1.14]]}, {"site": "O8", "mean": -1.19, "tensor": [[-1.21, -0.19, -0.16], [-0.37, -0.9, -0.06], [-0.09, 0.02, -1.46]]}, {"site": "O9", "mean": -1.13, "tensor": [[-1.13, -0.1, -0.05], [-0.16, -1.08, 0.06], [-0.12, 0.27, -1.18]]}], "infrared_active_frequencies_cm-1": [75, 89, 97, 104, 122, 125, 136, 137, 150, 159, 172, 176, 179, 182, 203, 205, 209, 222, 226, 241, 248, 264, 281, 300, 315, 334, 353, 390, 404, 415, 481, 495, 505, 540, 553, 577, 603, 612, 649, 656, 681, 705, 727, 745, 778, 798, 812, 821, 829, 848, 897, 914, 937, 940, 1009, 1042, 1073, 1120, 1231, 1296, 1376, 1411, 1420, 1536, 1569, 1581, 1608, 1620, 1632, 1649, 1659, 1673, 3085, 3227, 3321, 3358, 3427, 3473, 3517, 3531, 3565], "permittivity_that_each_adds": [0.08, 0.08, 0.06, 0.05, 0.1, 0.03, 0.08, 0.04, 0.03, 0.05, 0.13, 0.04, 0.19, 0.01, 0.13, 0.08, 0.04, 0.06, 0.03, 0.03, 0.19, 0.12, 0.19, 0.03, 0.02, 0.01, 0.06, 0.03, 0.01, 0.02, 0.02, 0.0, 0.01, 0.0, 0.09, 0.05, 0.01, 0.03, 0.03, 0.01, 0.0, 0.01, 0.02, 0.05, 0.01, 0.01, 0.01, 0.0, 0.0, 0.01, 0.0, 0.02, 0.0, 0.0, 0.0, 0.01, 0.0, 0.0, 0.0, 0.0, 0.04, 0.01, 0.0, 0.08, 0.02, 0.01, 0.0, 0.0, 0.0, 0.01, 0.0, 0.01, 0.02, 0.0, 0.01, 0.01, 0.0, 0.01, 0.0, 0.0, 0.01], "other_optical_frequencies_cm-1": [76, 82, 95, 104, 114, 120, 124, 125, 147, 158, 162, 172, 185, 191, 195, 198, 205, 212, 230, 241, 247, 251, 270, 303, 319, 335, 350, 387, 401, 414, 492, 494, 522, 531, 537, 569, 610, 639, 656, 676, 682, 706, 740, 768, 773, 804, 815, 824, 829, 853, 886, 901, 919, 940, 1009, 1072, 1119, 1170, 1233, 1296, 1375, 1415, 1423, 1541, 1577, 1583, 1608, 1618, 1630, 1646, 1660, 1668, 3037, 3227, 3327, 3361, 3428, 3473, 3507, 3533, 3562], "highest_polar_longitudinal_frequency_cm-1": 3581}, "structure": {"cell": {"a": 7.04, "b": 9.218, "c": 9.324, "alpha": 111.84, "beta": 109.05, "gamma": 99.14}, "sites": [["N", "2i", 0.1083, 0.187, 0.267], ["N", "2i", 0.1066, 0.2727, 0.54], ["H", "2i", 0.2812, 0.6894, 0.276], ["H", "2i", 0.3191, 0.8472, 0.4427], ["H", "2i", 0.3182, 0.876, 0.9518], ["H", "2i", 0.3159, 0.5999, 0.4971], ["H", "2i", 0.3078, 0.9902, 0.6675], ["H", "2i", 0.4208, 0.0232, 0.1388], ["H", "2i", 0.4929, 0.2714, 0.9786], ["H", "2i", 0.5326, 1.057, 0.6779], ["H", "2i", 0.4614, 0.6267, 0.1141], ["Mn", "1a", 0, 0, 0], ["Mn", "2i", 0.0927, 0.2495, 0.7736], ["C", "2i", 0.0556, 0.1522, 0.3814], ["C", "2i", 0.1956, 0.3436, 0.306], ["C", "2i", 0.1972, 0.4283, 0.5776], ["C", "2i", 0.2214, 0.3727, 0.1629], ["C", "2i", 0.2462, 0.4723, 0.4637], ["C", "2i", 0.2362, 0.5567, 0.7526], ["O", "2i", 0.0505, 0.9937, 0.6638], ["O", "2i", 0.1228, 0.2509, 0.0153], ["O", "2i", 0.163, 0.5062, 0.8384], ["O", "2i", 0.2526, 0.7952, 0.3156], ["O", "2i", 0.3052, 0.979, 0.0257], ["O", "2i", 0.3385, 0.7027, 0.8001], ["O", "2i", 0.3328, 0.5107, 0.1978], ["O", "2i", 0.4264, 0.9559, 0.6493], ["O", "2i", 0.4339, 0.2807, 0.8734]], "relaxed_in": "r²SCAN+U+rVV10 (U = 1.7 eV on Mn)", "starting_structure": "a measured one from the Crystallography Open Database"}, "ground_state": {"method": "r²SCAN+U+rVV10", "program": "dft", "energy_above_hull_meV_per_atom": 115, "magnetic_order": "ferrimagnetic", "kind_of_order_is_decided_in_this_method": false}, "notes_on_the_results": {"notes": ["Of the 2.68 that the ions add to the mean permittivity, 0.19 comes from the vibration at 281 cm⁻¹ (kinetic energy 47% Mn, 34% O and 11% C). The lowest vibration that adds 0.1 or more is at 122 cm⁻¹ (52% O and 28% Mn), and adds 0.10. The polar vibrations' mean frequency, weighted by what each adds and taken over inverse squares, is 194 cm⁻¹. That leaves out those under 89 cm⁻¹, which together add only 0.08.", "The lowest optical vibration's kinetic energy is 65% O and 21% Mn, and the highest one's 93% H.", "Where the gap without exact exchange is narrow or closed, as it is here, HSE06's electronic permittivity can be far off.", "The structure's symmetry forbids piezoelectricity.", "For comparison, the crystal was relaxed again and calculated wholly in PBEsol, with a U of 3.9 eV on Mn, without dispersion forces. Its volume there is 2.8% larger. Its gap on the k-mesh is then 1.56 eV. That gives a mean electronic permittivity of 2.94 and a static one of 5.84, with the lowest vibration at 74 cm⁻¹. That relaxation, and any run in PBEsol with phonons or Berry phases, count in this record's times, but not in its values.", "The remaining notes are on the crystal's structure and ground state.", "Its volume ends 7% smaller and its cell's a ends 6% shorter than in the measured structure from which it began. The calculation leaves out thermal and zero-point expansion.", "The magnetic order is undecided, since the lowest states are too close to rank with confidence.", "The gap depends on the order: in r²SCAN+U+rVV10 and on the same k-points, another state, with opposed spins and no net moment, has a gap that is 0.09 eV wider."]}, "run_times": {"this_property": ["r²SCAN+U+rVV10 finite-difference Γ-point phonons with their ground state (55 atoms, 36 k-points, spin-polarised): 46 min on 16 vCPUs (AMD EPYC).", "r²SCAN+U+rVV10 single point with Berry-phase polarisation, 166 runs (55 atoms, 4×4×4 k-mesh, spin-polarised): 28 s to 3.5 min each on 16 vCPUs, summing to 2.9 h.", "HSE06 single point (55 atoms, 12 k-points, spin-polarised): 33 s on 16 vCPUs (AMD EPYC).", "HSE06 DFPT permittivity and Born charges with their ground state (55 atoms, 12 k-points, further k-points of its own for the field's response, spin-polarised): 25 min on 32 vCPUs (Intel Xeon).", "PBEsol+U single point (55 atoms, 36 k-points, spin-polarised): 22 s on 16 vCPUs (Intel Xeon).", "PBEsol+U relaxation, 2 runs (55 atoms, spin-polarised): 62 s (80 k-points, 2 steps) and 3.2 min (36 k-points, 11 steps) on 16 vCPUs (Intel Xeon).", "PBEsol+U single point with band energies, 3 runs (55 atoms, 80 k-points, spin-polarised): from 34 s (bands at 66 k-points) to 52 s (bands at 15 k-points) on 16 vCPUs, summing to 2.0 min.", "PBEsol+U DFPT Γ-point phonons, permittivity and Born charges with their ground state (55 atoms, 36 k-points, further k-points of its own for the field's response, spin-polarised): 45 min on 16 vCPUs (Intel Xeon).", "Together these used 86 vCPU-hours."]}}